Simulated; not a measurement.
{"formula": "Pb2Mo(PO4)(P2O7)", "space_group": "P2_1/c", "property": "relaxed structure and formation energy", "method": {"name": "r²SCAN+U (U = 2.7 eV on Mo)", "program": "dft", "known_error": "On oxides and halides with a U in our tests, it missed measured formation enthalpies by 0.03 eV per atom and volumes by 1% on average. Its competing phases and elements may have used any of our builds. Put on one zero, their energies agreed within 0.13 meV per atom in nine of ten, but about one magnetic run in fifty ended in another state."}, "notes": ["The values with spin–orbit coupling rest on a further run, with no atom moved and the spins started along c. All the others leave it out. In our tests on four compounds of Pb, formation energies lay 0.12 eV per atom below measured enthalpies on average without the coupling, and 0.03 below with it.", "The hull is built from a list of measured and predicted phases of these elements, in the same method. Most of those were relaxed by a learned potential and then loosely by DFT, which in a few left the potential's cell as it was.", "The energies of the metals with a U, and of O₂, F₂ and Cl₂, each have a shift that is fitted to measured formation enthalpies.", "A label such as Pb1 counts that element's sites, in the structure's order.", "The formation energy is relative to fcc Pb, Mo's fitted energy, black P (measured enthalpies usually start from red P or else from white P, which lies higher) and O₂'s fitted energy.", "Our list of phases has no other structure of this formula, so none was compared.", "The gap in r²SCAN+U may be too narrow, but a U on Mo or W can also open a gap in a crystal that is really a metal.", "r²SCAN+U can choose the wrong magnetic order, or give one to a crystal that really has none."], "caution": "Some of these results are doubtful; see the notes after them.", "values": {"formation_energy_eV_per_atom": -2.289, "energy_above_hull_meV_per_atom": 0, "band_gap_eV": 3.95, "gap_is_direct": false, "least_direct_gap_eV": 4.03, "density_g_per_cm3": 5.61, "volume_Å3_per_atom": 13.58, "magnetic_order": "antiferromagnetic", "kind_of_order_is_decided_in_this_method": true, "net_moment_μB_per_formula_unit": 0.0, "formation_energy_with_spin_orbit_eV_per_atom": -2.245, "band_gap_with_spin_orbit_eV": 3.4, "dimensions_of_bonding": 3, "is_polar": false, "nearest_neighbours_Å": {"P–O": 1.51, "Mo–O": 2.09, "Pb–O": 2.38}, "neighbours": {"Pb1": "8 O at 2.46 to 2.92 Å [1 more O at 3.15 Å]", "Pb2": "6 O at 2.38 to 2.78 Å [1 more O at 3.14 Å]", "Mo": "6 O at 2.09 to 2.19 Å [MoO₆ octahedron, angles 82 to 97°]", "P1, P2 and P3": "4 O at 1.51 to 1.63 Å", "O1 and O4": "1 P at 1.51 to 1.52 Å and 2 Pb at 2.46 to 2.57 Å", "O2, O7 and O11": "1 P at 1.53 to 1.54 Å, 1 Mo at 2.10 to 2.19 Å (P–O–Mo 129 to 130°) and 1 Pb at 2.78 to 2.92 Å", "O3": "1 P at 1.51 Å and 1 Pb at 2.38 Å (P–O–Pb 123°)", "O5": "2 P at 1.61 and 1.63 Å (130° apart)", "O6": "1 P at 1.54 Å and 3 Pb (1 at 2.57, 1 at 2.72 and 1 at 2.76 Å)", "O8": "1 P at 1.52 Å and 1 Mo at 2.13 Å (P–O–Mo 133°)", "O9": "1 P at 1.56 Å, 1 Mo at 2.11 Å (P–O–Mo 134°) and 2 Pb at 2.67 and 2.92 Å", "O10": "1 P at 1.54 Å, 1 Mo at 2.09 Å (P–O–Mo 135°) and 1 Pb at 2.53 Å"}, "shortest_distances_of_other_pairs_Å": {"Pb–P": 3.22, "Pb–Mo": 3.89, "Pb–Pb": 3.89}, "lowest_mixture_of_other_formulas": [{"formula": "Pb2P2O7", "space_group": "P-1", "share_of_atoms": 0.647, "formation_energy_eV_per_atom": -2.235, "structure_is_from": "the Materials Project"}, {"formula": "MoPO4", "space_group": "Cmcm", "share_of_atoms": 0.353, "formation_energy_eV_per_atom": -2.339, "structure_is_by_analogy": true}], "energy_above_that_mixture_meV_per_atom": -17}, "measured": ["Measured at 294 K: a = 6.545 Å, b = 7.064 Å, c = 19.975 Å and β = 99.48° (Leclaire and Raveau, Materials Research Bulletin, 2006; COD 1507775). The relaxed volume is 1.3% larger. In the measured cell, the relaxed fractional coordinates put every atom within 0.06 Å of its measured place.", "Measured: volume 13.40 Å³/atom (294 K, diffraction)."], "structure": {"cell": {"a": 6.584, "b": 7.077, "c": 20.091, "beta": 99.6}, "sites": [["Pb", "4e", 0.1697, 0.023, 0.2703], ["Pb", "4e", 0.1751, 0.1211, 0.5755], ["Mo", "4e", 0.4497, 0.6309, 0.6223], ["P", "4e", 0.0693, 0.1439, 0.9111], ["P", "4e", 0.3151, 0.6937, 0.4549], ["P", "4e", 0.3174, 0.5314, 0.2271], ["O", "4e", 0.0257, 0.1848, 0.4513], ["O", "4e", 0.13, 0.5526, 0.6256], ["O", "4e", 0.1741, 0.6715, 0.9113], ["O", "4e", 0.1797, 0.6789, 0.2522], ["O", "4e", 0.1814, 0.5057, 0.4656], ["O", "4e", 0.1869, 0.1441, 0.7037], ["O", "4e", 0.2227, 0.1809, 0.863], ["O", "4e", 0.3925, 0.7352, 0.026], ["O", "4e", 0.409, 0.6008, 0.1645], ["O", "4e", 0.4934, 0.516, 0.7194], ["O", "4e", 0.495, 0.6309, 0.4208]], "relaxed_in": "r²SCAN+U (U = 2.7 eV on Mo)", "before_relaxation": {"source": "a measured one from the Crystallography Open Database", "space_group": "P2_1/c", "cell": {"a": 6.545, "b": 7.064, "c": 19.975, "beta": 99.48}, "sites": [["Pb", "4e", 0.171, 0.0177, 0.2726], ["Pb", "4e", 0.1776, 0.123, 0.5751], ["Mo", "4e", 0.4508, 0.6307, 0.6226], ["P", "4e", 0.0679, 0.1427, 0.9111], ["P", "4e", 0.3159, 0.6939, 0.4551], ["P", "4e", 0.318, 0.5317, 0.2269], ["O", "4e", 0.0252, 0.1858, 0.451], ["O", "4e", 0.133, 0.5516, 0.6253], ["O", "4e", 0.1762, 0.6688, 0.9122], ["O", "4e", 0.1794, 0.6791, 0.2526], ["O", "4e", 0.1796, 0.508, 0.4653], ["O", "4e", 0.1865, 0.1433, 0.7028], ["O", "4e", 0.2231, 0.1781, 0.8625], ["O", "4e", 0.3964, 0.7377, 0.0263], ["O", "4e", 0.4109, 0.6026, 0.1643], ["O", "4e", 0.4932, 0.5176, 0.7198], ["O", "4e", 0.4945, 0.6291, 0.4199]]}}, "notes_on_the_results": {"notes": ["DFT reaches this structure both by itself and after a learned potential has taken the relaxation's first steps. No distortion of lower symmetry was looked for, except any that an order of spins or orbitals brings, so the crystal may be unstable against one.", "Through its 8 O, Pb1 shares edges with 2 Pb, 2 Mo and 2 P, and corners with 3 Pb and 4 P. Through its 6 O, Pb2 shares edges with 1 Pb and 1 P, and corners with 3 Pb (Pb–O–Pb 106 to 126°), 2 Mo and 4 P. Through its 6 O, Mo shares edges with 2 Pb, and corners with 2 Pb and 6 P. Through its 4 O, P1 shares corners with 4 Pb, 2 Mo and 1 P (P–O–P 130°). Through its 4 O, P2 shares corners with 2 Pb, 2 Mo and 1 P (P–O–P 130°). Through its 4 O, P3 shares edges with 3 Pb, and corners with 2 Pb and 2 Mo.", "The relaxed crystal is itself among the listed phases, one from the Materials Project, and the Materials Project or the COD lists a sample in its space group.", "Occupations of the d shells' natural orbitals, out of 1 for each spin, with U = 2.7 eV on Mo: Mo, majority 0.99 × 2, 0.98, 0.27, 0.26 and minority 0.24, 0.22, 0.09, 0.08 × 2.", "The band gap is indirect, from the zone-boundary point k = (0.5, 0.5, −0.5) to the zone-boundary point k = (0, 0.5, 0). The least direct gap lies at a point near k = (0, 0.43, 0). Here k is in the reciprocal axes of the conventional cell.", "Its band edges weren't searched for again with spin–orbit coupling, so its gap with that may be too wide."]}, "run_times": {"relaxation_and_ground_state": ["The learned potential PET-MAD, first guess at the structure, which DFT may not use (68 atoms): 22 s on 4 vCPUs (Intel Xeon).", "r²SCAN+U single point, 21 runs: from 11 s (68 atoms, 9 k-points, spin-polarised, light settings) to 1.9 min (68 atoms, 48 k-points, spin-polarised) on 16 vCPUs, summing to 12 min.", "r²SCAN+U relaxation, 2 runs (68 atoms, spin-polarised): 38 s (9 k-points, 7 steps) and 55 s (12 k-points, 8 steps) on 16 vCPUs (AMD EPYC).", "r²SCAN+U single point with band energies, 4 runs (68 atoms, spin-polarised): from 44 s (9 k-points, bands at 14 k-points) to 4.6 min (48 k-points, bands at 67 k-points) on 16 vCPUs (AMD EPYC), summing to 11 min.", "r²SCAN+U+SOC single point with band energies (68 atoms, 9 k-points, bands at 14 k-points): 2.4 min on 16 vCPUs (AMD EPYC).", "Together these used 7.1 vCPU-hours."]}}